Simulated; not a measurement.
{"formula": "La2CoGeN", "space_group": "P2_1/m", "property": "electric field gradients and quadrupole couplings", "method": {"name": "r²SCAN", "program": "dft", "known_error": "In our tests on 74 crystals, none a known magnet or with a U, 83 quadrupole couplings lay typically 10% from the measured ones, but small ones can be far off, and in four salts with nearly degenerate d orbitals Fe's Mössbauer splittings were mostly 1.6 to 3 times too large."}, "notes": ["The gradients are for atoms at rest. Vzz is the tensor's principal value of largest size. A coupling is the size of eQVzz/h, for the isotope's tabulated quadrupole moment Q (Stone, IAEA, INDC(NDS)-0833, 2021). A site's number counts its element's sites in the structure's order.", "The gradients are those of the magnetic state, whose order, uneven filling of the orbitals or slight distortion can give a site a gradient or an asymmetry that the structure's symmetry forbids. Where it makes a site's atoms differ, the largest is given. An NQR line leaves out the hyperfine field of that order, which would split it.", "The remaining notes are on the crystal's structure and ground state.", "r²SCAN can give a metal moments that are too large, or that the real one lacks, and can choose the wrong order.", "r²SCAN puts the magnetic metals Cr, Fe and Co too low in energy beside many of their compounds, so this crystal's energy above the hull may be too high."], "caution": "Some of these results are doubtful; see the notes after them.", "structure": {"cell": {"a": 6.504, "b": 3.995, "c": 8.535, "beta": 108.97}, "sites": [["La", "2e", 0.2151, 0.25, 0.3886], ["La", "2e", 0.2197, 0.25, 0.9637], ["Co", "2e", 0.5313, 0.25, 0.7521], ["Ge", "2e", 0.6789, 0.25, 0.3019], ["N", "2e", 0.8292, 0.25, 0.8323]], "relaxed_in": "r²SCAN", "starting_structure": "a calculated one from the Alexandria database"}, "values": {"sites": {"La1": {"Vzz_1e21_V_per_m2": 7.09, "asymmetry": 0.43, "isotope": "139La", "quadrupole_coupling_size_MHz": 35.3, "highest_NQR_line_MHz": 7.43}, "La2": {"Vzz_1e21_V_per_m2": 4.2, "asymmetry": 0.89, "isotope": "139La", "quadrupole_coupling_size_MHz": 20.9, "highest_NQR_line_MHz": 4.1}, "Co": {"Vzz_1e21_V_per_m2": -3.04, "asymmetry": 0.46, "Vzz_axis": "towards a neighbouring N", "isotope": "59Co", "quadrupole_coupling_size_MHz": 30.9, "highest_NQR_line_MHz": 6.47}, "Ge": {"Vzz_1e21_V_per_m2": -1.03, "asymmetry": 0.57, "isotope": "73Ge", "quadrupole_coupling_size_MHz": 4.89, "highest_NQR_line_MHz": 0.794}, "N": {"Vzz_1e21_V_per_m2": -1.27, "asymmetry": 0.4, "isotope": "14N", "quadrupole_coupling_size_MHz": 0.63, "highest_NQR_line_MHz": 0.535}}}, "ground_state": {"method": "r²SCAN", "program": "dft", "energy_above_hull_meV_per_atom": 90, "magnetic_order": "ferromagnetic"}, "notes_on_the_results": {"notes": ["By Löwdin's projections, Co's d orbitals hold 7.77 electrons, and dxy + dx²−y² − (dxz + dyz)/2 − dz² is +0.34, with z along the axis of Vzz. These counts move charge from anions to cations, so they compare only between sites with like neighbours, and to about 0.03 electron. A positive imbalance makes Vzz more positive, but uneven p orbitals, which aren't counted, often outweigh it.", "At La1, La2, Ge and N, a coarser mesh of k-points may change the gradient by up to a quarter, or by 0.04 × 10²¹ V/m² where it is small.", "Where the asymmetry is near 1, Vzz's sign and axis say little."]}, "run_times": {"this_property": ["r²SCAN single point with electric field gradients, 2 runs (10 atoms, spin-polarised): 73 s (864 k-points) and 4.0 min (1,890 k-points) on 16 vCPUs.", "r²SCAN single point (10 atoms, 432 k-points, spin-polarised): 83 s on 16 vCPUs (AMD EPYC).", "Together these used 1.8 vCPU-hours."]}}